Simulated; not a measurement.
{"series": "Core levels after adsorption of SiHMe3 on the close-packed faces of bare metals", "what_changes": "the metal", "about": "These values are gathered from the members' own records, and the series may have further members that aren't given here. A pair of members is compared in the methods that have both. The methods disagree on it if two put it in opposite orders, each by more than any stated margin, and it's otherwise too close to tell if one is within that margin. Signs are counted likewise. A percentage is null where the mean size is within the margin. Agreement between methods doesn't show that they're right.", "quantities": [{"quantity": "Si 2p3/2 binding energy from the Fermi level, in eV", "methods_and_checks": ["Plane-wave PAW DFT in VASP 6.6.1, as the difference of total energies with and without a core hole, corrected on a surface for the hole's periodic images. Each functional takes the same structure, which r²SCAN+rVV10 in our DFT code relaxed, mostly from a learned potential's proposal. Each element's binding energies are tied to one measured line, so the functionals' agreement on their size shows little, and it's their changes between members that test them. The runs have a frozen core, and on our test molecules r²SCAN's 2p shifts of Al, Si, P and S were on average 6 to 7% larger than all-electron PySCF's, by up to 0.6 eV, and some metals' were off by as large a share or more. A small shift whose initial- and final-state parts nearly cancel can be off by a larger one. A member with unlike atoms of an element gives the sort that its note names. Unless the quantity names an element, that atom can be of another element from one member to the next, as the one that binds comes first. Outside metals each face has its own zero, its vacuum level, so a change of binding energy between faces includes that of their potentials, and spectra wouldn't show it as it stands. Members can differ in their site and coverage, and their own records have the known errors."], "members": [{"member": "bare Cu(111)", "note": "2p3/2 of Si in SiHMe3, bonded to H and 3 C; its sort is unchecked against measurements", "r²SCAN": 100.27, "RPBE": 100.28, "PBEsol": 100.19}, {"member": "bare Ru(0001)", "note": "2p3/2 of Si in SiHMe3, bonded to H and 3 C; its sort is unchecked against measurements", "r²SCAN": 100.15, "RPBE": 100.16, "PBEsol": 100.02}], "agreement": {"margin": 0.1, "all methods": {"on_each_member's_sign": {"agree": 2, "disagree": 0}, "on_each_pair's_order": {"agree": 1, "disagree": 0}}, "RPBE against r²SCAN": {"on_each_member's_sign": {"agree": 2, "disagree": 0}, "on_each_pair's_order": {"agree": 1, "disagree": 0}, "mean_difference": 0.01, "mean_absolute_difference_as_percent_of_the_mean_size": 0.0, "mean_absolute_difference_in_changes_between_members_as_percent_of_their_mean_size": 0.0}, "PBEsol against r²SCAN": {"on_each_member's_sign": {"agree": 2, "disagree": 0}, "on_each_pair's_order": {"agree": 1, "disagree": 0}, "mean_difference": -0.105, "mean_absolute_difference_as_percent_of_the_mean_size": 0.1, "mean_absolute_difference_in_changes_between_members_as_percent_of_their_mean_size": 41.7}}}, {"quantity": "shift from free SiHMe3's Si bonded to H and 3 C, in eV", "methods_and_checks": ["Plane-wave PAW DFT in VASP 6.6.1, as the difference of total energies with and without a core hole, corrected on a surface for the hole's periodic images. Each functional takes the same structure, which r²SCAN+rVV10 in our DFT code relaxed, mostly from a learned potential's proposal. Each element's binding energies are tied to one measured line, so the functionals' agreement on their size shows little, and it's their changes between members that test them. The runs have a frozen core, and on our test molecules r²SCAN's 2p shifts of Al, Si, P and S were on average 6 to 7% larger than all-electron PySCF's, by up to 0.6 eV, and some metals' were off by as large a share or more. A small shift whose initial- and final-state parts nearly cancel can be off by a larger one. A member with unlike atoms of an element gives the sort that its note names. Unless the quantity names an element, that atom can be of another element from one member to the next, as the one that binds comes first. Outside metals each face has its own zero, its vacuum level, so a change of binding energy between faces includes that of their potentials, and spectra wouldn't show it as it stands. Members can differ in their site and coverage, and their own records have the known errors."], "members": [{"member": "bare Cu(111)", "note": "2p3/2 of Si in SiHMe3, bonded to H and 3 C; counted from free SiHMe3's Si bonded to H and 3 C; its sort is unchecked against measurements", "r²SCAN": -0.85, "RPBE": -1.03, "PBEsol": -0.88}, {"member": "bare Ru(0001)", "note": "2p3/2 of Si in SiHMe3, bonded to H and 3 C; counted from free SiHMe3's Si bonded to H and 3 C; its sort is unchecked against measurements", "r²SCAN": -0.77, "RPBE": -0.9, "PBEsol": -0.8}], "agreement": {"margin": 0.1, "all methods": {"on_each_member's_sign": {"agree": 2, "disagree": 0}, "on_each_pair's_order": {"agree": 0, "disagree": 0, "too_close_to_tell": 1}}, "RPBE against r²SCAN": {"on_each_member's_sign": {"agree": 2, "disagree": 0}, "on_each_pair's_order": {"agree": 0, "disagree": 0, "too_close_to_tell": 1}, "mean_difference": -0.155, "mean_absolute_difference_as_percent_of_the_mean_size": 19.1, "mean_absolute_difference_in_changes_between_members_as_percent_of_their_mean_size": null}, "PBEsol against r²SCAN": {"on_each_member's_sign": {"agree": 2, "disagree": 0}, "on_each_pair's_order": {"agree": 0, "disagree": 0, "too_close_to_tell": 1}, "mean_difference": -0.03, "mean_absolute_difference_as_percent_of_the_mean_size": 3.7, "mean_absolute_difference_in_changes_between_members_as_percent_of_their_mean_size": null}}}, {"quantity": "C 1s binding energy from the Fermi level, in eV", "methods_and_checks": ["Plane-wave PAW DFT in VASP 6.6.1, as the difference of total energies with and without a core hole, corrected on a surface for the hole's periodic images. Each functional takes the same structure, which r²SCAN+rVV10 in our DFT code relaxed, mostly from a learned potential's proposal. Each element's binding energies are tied to one measured line, so the functionals' agreement on their size shows little, and it's their changes between members that test them. The runs have a frozen core, and on our test molecules r²SCAN's 2p shifts of Al, Si, P and S were on average 6 to 7% larger than all-electron PySCF's, by up to 0.6 eV, and some metals' were off by as large a share or more. A small shift whose initial- and final-state parts nearly cancel can be off by a larger one. A member with unlike atoms of an element gives the sort that its note names. Unless the quantity names an element, that atom can be of another element from one member to the next, as the one that binds comes first. Outside metals each face has its own zero, its vacuum level, so a change of binding energy between faces includes that of their potentials, and spectra wouldn't show it as it stands. Members can differ in their site and coverage, and their own records have the known errors."], "members": [{"member": "bare Cu(111)", "note": "1s of C in SiHMe3, bonded to 3 H and Si; its own record has a doubt; its sort is unchecked against measurements. With a hole in every cell the work function is under 2 eV, so the species probably draws too many electrons.", "r²SCAN": 284.6, "RPBE": 284.7, "PBEsol": 284.55}, {"member": "bare Ru(0001)", "note": "1s of C in SiHMe3, bonded to 3 H and Si; the mean of 2 at 283.94 and 1 at 283.50 in r²SCAN; its sort is unchecked against measurements", "r²SCAN": 283.79, "RPBE": 283.84, "PBEsol": 283.72}], "agreement": {"margin": 0.1, "all methods": {"on_each_member's_sign": {"agree": 2, "disagree": 0}, "on_each_pair's_order": {"agree": 1, "disagree": 0}}, "RPBE against r²SCAN": {"on_each_member's_sign": {"agree": 2, "disagree": 0}, "on_each_pair's_order": {"agree": 1, "disagree": 0}, "mean_difference": 0.075, "mean_absolute_difference_as_percent_of_the_mean_size": 0.0, "mean_absolute_difference_in_changes_between_members_as_percent_of_their_mean_size": 6.2}, "PBEsol against r²SCAN": {"on_each_member's_sign": {"agree": 2, "disagree": 0}, "on_each_pair's_order": {"agree": 1, "disagree": 0}, "mean_difference": -0.06, "mean_absolute_difference_as_percent_of_the_mean_size": 0.0, "mean_absolute_difference_in_changes_between_members_as_percent_of_their_mean_size": 2.5}}}, {"quantity": "shift from free SiHMe3's C bonded to 3 H and Si, in eV", "methods_and_checks": ["Plane-wave PAW DFT in VASP 6.6.1, as the difference of total energies with and without a core hole, corrected on a surface for the hole's periodic images. Each functional takes the same structure, which r²SCAN+rVV10 in our DFT code relaxed, mostly from a learned potential's proposal. Each element's binding energies are tied to one measured line, so the functionals' agreement on their size shows little, and it's their changes between members that test them. The runs have a frozen core, and on our test molecules r²SCAN's 2p shifts of Al, Si, P and S were on average 6 to 7% larger than all-electron PySCF's, by up to 0.6 eV, and some metals' were off by as large a share or more. A small shift whose initial- and final-state parts nearly cancel can be off by a larger one. A member with unlike atoms of an element gives the sort that its note names. Unless the quantity names an element, that atom can be of another element from one member to the next, as the one that binds comes first. Outside metals each face has its own zero, its vacuum level, so a change of binding energy between faces includes that of their potentials, and spectra wouldn't show it as it stands. Members can differ in their site and coverage, and their own records have the known errors."], "members": [{"member": "bare Cu(111)", "note": "1s of C in SiHMe3, bonded to 3 H and Si; counted from free SiHMe3's C bonded to 3 H and Si; its own record has a doubt; its sort is unchecked against measurements. With a hole in every cell the work function is under 2 eV, so the species probably draws too many electrons.", "r²SCAN": -0.47, "RPBE": -0.59, "PBEsol": -0.51}, {"member": "bare Ru(0001)", "note": "1s of C in SiHMe3, bonded to 3 H and Si; the mean of 2 at -0.94 and 1 at -1.38 in r²SCAN; counted from free SiHMe3's C bonded to 3 H and Si; its sort is unchecked against measurements", "r²SCAN": -1.09, "RPBE": -1.2, "PBEsol": -1.1}], "agreement": {"margin": 0.1, "all methods": {"on_each_member's_sign": {"agree": 2, "disagree": 0}, "on_each_pair's_order": {"agree": 1, "disagree": 0}}, "RPBE against r²SCAN": {"on_each_member's_sign": {"agree": 2, "disagree": 0}, "on_each_pair's_order": {"agree": 1, "disagree": 0}, "mean_difference": -0.115, "mean_absolute_difference_as_percent_of_the_mean_size": 14.7, "mean_absolute_difference_in_changes_between_members_as_percent_of_their_mean_size": 1.6}, "PBEsol against r²SCAN": {"on_each_member's_sign": {"agree": 2, "disagree": 0}, "on_each_pair's_order": {"agree": 1, "disagree": 0}, "mean_difference": -0.025, "mean_absolute_difference_as_percent_of_the_mean_size": 3.2, "mean_absolute_difference_in_changes_between_members_as_percent_of_their_mean_size": 4.8}}}, {"quantity": "shift from the substrate's own line, of a surface atom that the species has changed, in eV", "methods_and_checks": ["Plane-wave PAW DFT in VASP 6.6.1, as the difference of total energies with and without a core hole, corrected on a surface for the hole's periodic images. Each functional takes the same structure, which r²SCAN+rVV10 in our DFT code relaxed, mostly from a learned potential's proposal. Each element's binding energies are tied to one measured line, so the functionals' agreement on their size shows little, and it's their changes between members that test them. The runs have a frozen core, and on our test molecules r²SCAN's 2p shifts of Al, Si, P and S were on average 6 to 7% larger than all-electron PySCF's, by up to 0.6 eV, and some metals' were off by as large a share or more. A small shift whose initial- and final-state parts nearly cancel can be off by a larger one. A member with unlike atoms of an element gives the sort that its note names. Unless the quantity names an element, that atom can be of another element from one member to the next, as the one that binds comes first. Outside metals each face has its own zero, its vacuum level, so a change of binding energy between faces includes that of their potentials, and spectra wouldn't show it as it stands. Members can differ in their site and coverage, and their own records have the known errors."], "members": [{"member": "bare Cu(111)", "note": "2p3/2 of surface Cu bonded to H and 9 Cu; its sort is unchecked against measurements", "r²SCAN": 0.0, "RPBE": 0.0, "PBEsol": 0.01}, {"member": "bare Ru(0001)", "note": "3d5/2 of surface Ru bonded to H and 9 Ru; its sort is unchecked against measurements", "r²SCAN": -0.31, "RPBE": -0.31, "PBEsol": -0.27}], "agreement": {"margin": 0.1, "all methods": {"on_each_member's_sign": {"agree": 1, "disagree": 0, "too_close_to_tell": 1}, "on_each_pair's_order": {"agree": 1, "disagree": 0}}, "RPBE against r²SCAN": {"on_each_member's_sign": {"agree": 1, "disagree": 0, "too_close_to_tell": 1}, "on_each_pair's_order": {"agree": 1, "disagree": 0}, "mean_difference": 0.0, "mean_absolute_difference_as_percent_of_the_mean_size": 0.0, "mean_absolute_difference_in_changes_between_members_as_percent_of_their_mean_size": 0.0}, "PBEsol against r²SCAN": {"on_each_member's_sign": {"agree": 1, "disagree": 0, "too_close_to_tell": 1}, "on_each_pair's_order": {"agree": 1, "disagree": 0}, "mean_difference": 0.025, "mean_absolute_difference_as_percent_of_the_mean_size": 16.1, "mean_absolute_difference_in_changes_between_members_as_percent_of_their_mean_size": 9.7}}}]}